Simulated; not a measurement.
{"material": "Ni₃In₇ with Pd on 1 of 6 Ni sites", "family": "alloyed compounds of solder joints and wire bonds", "design": {"compound": "Ni3In7", "pad_additive": "Pd", "pad_percent": 20, "solder_additive": "none", "solder_percent": 50}, "formula": "Ni5PdIn14", "started_from": "a structure of the plain compound from a list of calculated crystals, copied from a like compound's, which a learned potential may have relaxed", "space_group_of_that_start": "Im-3m", "method": "r²SCAN, at 0 K, with the cell and atoms relaxed and without spin–orbit coupling", "check_against_measurements": {"summary": "For plain compounds the change of volume passed its check against diffraction, where differences between two missed by 1.6 percentage points (root mean square, 106 crystals), or 2.1 for those of Fe and Co (19). So did an additive's effect on it in alloys without Fe or Co, missing by 0.8 in 10 series. The heat was compared with calorimetry on 52 crystals, and on 11 additions, whose effects it missed by 3.7 kJ for each mole of atoms, against a bar of 2.5, and the energy above rivals is unchecked.", "properties": {"change of volume": {"bar": "missed, with an error in an additive's effect of 1.01 percentage points in alloys with Fe or Co, the only ones that missed, against a bar of 1 and 1.7 for predicting no change", "least_change_taken_as_resolved": "2.2 percentage points"}, "heat of reaction": {"bar": "missed, with an error in a change of 11 kJ for each mole of atoms, against a bar of 8 and 27 for predicting no change", "least_change_taken_as_resolved": "11.1 kJ/mol of atoms"}}}, "warnings": "The compound is in the lowest of the ordered structures that were tried, which isn't always the one that is known, and it may form only when hot or under pressure. Most measured compounds of Cu, Ni, Fe and Co give out more heat than is calculated, so a positive heat needn't mean that one doesn't form. The rivals are the elements and a list of binary compounds, calculated in the same way, with no solid solutions or ternary compounds. Phonons aren't tested.", "volume_change_on_forming_from_the_solid_elements_percent": -9.5, "heat_of_formation_kJ_per_mole_of_atoms": -21.97, "energy_above_its_rivals_kJ_per_mole_of_atoms": 0.17, "rivals_lowest_mixture_by_shares_of_the_atoms": {"Ni3In7": 0.833, "Pd3In7": 0.167}, "largest_move_of_an_atom_on_relaxing_angstrom": 0.08, "largest_strain_of_the_cells_shape_percent": 0.6, "passes_the_test_of_stability": true, "test_of_stability": "On relaxing, no atom moves by over 0.6 Å and the cell's shape strains by at most 12%. The crystal also lies at most 5 kJ for each mole of atoms above its rivals, or, if the compound without additives already lies above its own rivals, at most 5 kJ more than that.", "volume_cubic_angstrom_per_atom": 19.697, "density_g_per_cm3": 8.461, "structure_before_relaxing": {"cell_angstrom": [[-4.6132, 4.6132, 4.6132], [4.6132, -4.6132, 4.6132], [4.6132, 4.6132, -4.6132]], "symbols": ["In", "In", "In", "In", "In", "In", "In", "In", "In", "In", "In", "In", "In", "In", "Ni", "Ni", "Ni", "Ni", "Ni", "Pd"], "fractional_positions": [[0.25, 0.5, 0.75], [0.0, 0.0, 0.67662], [-0.0, -0.0, 0.32338], [0.5, 0.75, 0.25], [0.25, 0.75, 0.5], [0.67662, 0.67662, 0.67662], [-0.0, 0.67662, 0.0], [0.32338, 0.0, 0.0], [0.75, 0.25, 0.5], [0.32338, 0.32338, 0.32338], [0.0, 0.32338, 0.0], [0.5, 0.25, 0.75], [0.67662, 0.0, 0.0], [0.75, 0.5, 0.25], [0.65289, 0.0, 0.65289], [0.65289, 0.65289, 0.0], [0.34711, 0.0, 0.34711], [-0.0, 0.34711, 0.34711], [0.0, 0.65289, 0.65289], [0.34711, 0.34711, 0.0]]}, "structure_after_relaxing": {"cell_angstrom": [[-4.6043, 4.6043, 4.6456], [4.6043, -4.6043, 4.6456], [4.6043, 4.6043, -4.6456]], "symbols": ["In", "In", "In", "In", "In", "In", "In", "In", "In", "In", "In", "In", "In", "In", "Ni", "Ni", "Ni", "Ni", "Ni", "Pd"], "fractional_positions": [[0.25617, 0.50869, 0.74748], [-0.00937, -0.00937, 0.67377], [-0.00046, -0.00046, 0.32303], [0.50869, 0.76121, 0.25252], [0.25145, 0.75145, 0.5], [0.67651, 0.67651, 0.67697], [-0.00046, 0.67651, 0.0], [0.31686, -0.00937, -0.0], [0.75145, 0.25145, 0.5], [0.31686, 0.31686, 0.32623], [-0.00937, 0.31686, -0.0], [0.50869, 0.25617, 0.74748], [0.67651, -0.00046, -0.0], [0.76121, 0.50869, 0.25252], [0.64316, -0.001, 0.64416], [0.6492, 0.6492, -0.0], [0.35484, -0.001, 0.35584], [-0.001, 0.35484, 0.35584], [-0.001, 0.64316, 0.64416], [0.35007, 0.35007, -0.0]]}, "additives_sites": "One ordered arrangement, the lowest that the learned potential PET-MAD found on relaxing candidates. It also gave the starting volume.", "unused_percentage": "Where the design's additive is \"none\", nothing is added, and the percentage beside it has no effect.", "run_times": ["search of arrangements with the learned potential PET-MAD (20 atoms): 15 s on 16 vCPUs (AMD EPYC).", "r²SCAN relaxation of the cell, 2 runs (20 atoms): 248 to 336 s each on 16 vCPUs (Intel Xeon).", "r²SCAN bands in the DFT code (20 atoms): 97 s on 16 vCPUs (Intel Xeon)."]}